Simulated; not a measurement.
{"formula": "Ba2CdReO6", "space_group": "Fm-3m", "property": "electric field gradients and quadrupole couplings", "method": {"name": "r²SCAN", "program": "dft", "known_error": "In our tests on 74 crystals, none a known magnet or with a U, 83 quadrupole couplings lay typically 10% from the measured ones, but small ones can be far off, and in four salts with nearly degenerate d orbitals Fe's Mössbauer splittings were mostly 1.6 to 3 times too large."}, "notes": ["The gradients are for atoms at rest. Vzz is the tensor's principal value of largest size. A coupling is the size of eQVzz/h, for the isotope's tabulated quadrupole moment Q (Stone, IAEA, INDC(NDS)-0833, 2021).", "Spin–orbit coupling is left out, which can move the gradients at and beside Re. In our tests it moved some heavy elements' by next to nothing, and Bi's in Bi₂Se₃ by over half.", "The gradients are those of the magnetic state, whose order, uneven filling of the orbitals or slight distortion can give a site a gradient or an asymmetry that the structure's symmetry forbids. Where it makes a site's atoms differ, the largest is given. An NQR line leaves out the hyperfine field of that order, which would split it.", "The remaining notes are on the crystal's structure and ground state.", "The magnetic orders were compared without spin–orbit coupling, which is strong on Re, and can change which is lowest.", "r²SCAN can choose the wrong magnetic order, or give one to a crystal that really has none."], "caution": "The crystal's structure or ground state is in some doubt; see the notes after the results.", "structure": {"cell": {"a": 8.34}, "sites": [["Ba", "8c", 0.25, 0.25, 0.25], ["Cd", "4a", 0, 0, 0], ["Re", "4b", 0.5, 0.5, 0.5], ["O", "24e", 0.2703, 0, 0]], "relaxed_in": "r²SCAN", "starting_structure": "a calculated one from the Materials Project"}, "values": {"sites": {"Ba": {"Vzz_1e21_V_per_m2": -2.24, "asymmetry": 0.0, "isotope": "137Ba", "quadrupole_coupling_size_MHz": 12.8, "highest_NQR_line_MHz": 6.39}, "Cd": {"Vzz_1e21_V_per_m2": -0.51, "asymmetry": 0.0}, "Re": {"Vzz_1e21_V_per_m2": null}, "O": {"Vzz_1e21_V_per_m2": 4.16, "asymmetry": 0.57, "Vzz_axis": "along ⟨100⟩ (towards a neighbouring Re)", "isotope": "17O", "quadrupole_coupling_size_MHz": 2.57, "highest_NQR_line_MHz": 0.732}}}, "ground_state": {"method": "r²SCAN", "program": "dft", "energy_above_hull_meV_per_atom": 0, "magnetic_order": "ferromagnetic"}, "notes_on_the_results": {"notes": ["In 10²¹ V/m², Vzz comes out as −25.3 (asymmetry 0.00) at Re. That isn't given as a value, since this run lacks the harder PAW data that we use for that element.", "By Löwdin's projections, O's p orbital along the axis of Vzz holds 1.62 electrons, and the two across it 1.69 each on average. These counts move charge from anions to cations, so they compare only between sites with like neighbours, and to about 0.03 electron. In our tests an imbalance of under 0.2 electron followed the gradient poorly.", "The remaining notes are on the crystal's structure and ground state.", "A distortion to a lower symmetry strains the crystal by up to 0.4% and shifts atoms by up to 0.02 Å, which is averaged out in the structure that is given.", "Without a U, the gap in r²SCAN of a compound with moments on an open d shell can be several times too narrow."]}, "run_times": {"this_property": ["r²SCAN single point with electric field gradients (10 atoms, 7×7×7 k-mesh, spin-polarised): 24 s on 4 vCPUs (AMD EPYC).", "r²SCAN single point (10 atoms, 7×7×7 k-mesh, spin-polarised): 30 s on 4 vCPUs (AMD EPYC).", "Together these used 3.6 vCPU-minutes."]}}